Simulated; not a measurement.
{"material": "amorphous In₅₀Hf₂₄Zn₁₄Sn₁₂ oxide", "family": "amorphous oxide semiconductors", "design": {"base": "In", "second": "Hf", "second_percent": 24, "third": "Sn", "third_percent": 12, "fourth": "Zn", "fourth_percent": 14}, "nominal_atomic_percent": {"Hf": 9.2, "In": 19.16, "O": 61.69, "Sn": 4.6, "Zn": 5.36}, "method": "One cell of this glass, which learned potentials quenched from the melt and DFT then relaxed. One cell's values scatter about the glass's. Springs kept the hot anions from pairing. So fast a quench leaves more disorder than a real glass has, and the composition may really crystallise or unmix. VASP then calculated the cells in r²SCAN+rVV10 at one k-point, without spin. A cell counts as relaxed if no force is over 0.15 eV/Å. A learned potential proposes how the ions follow a strain or a field, and directions in which it slides are pinned. That can leave one cell's modulus a fifth too high. The moduli are Voigt's averages, an upper bound. Neighbours are counted within 1.32 times the cation's usual distance to its three nearest anions, and their means are over the cations. The mean bond length averages each kind of bond's median. The formation energy is from the elements' crystals and molecules, whose runs had their own cutoff and k-meshes, with no correction. The electrons' responses are plain r²SCAN's. ε∞ is from our DFT code, by perturbation theory on a 3×3×3 mesh, with the cells as VASP had relaxed them. The ions' part of κ is VASP's, with Born charges from a finite field at one k-point. The spectrum is VASP's, of independent electrons on a 3×3×3 mesh, with the empty bands raised by HSE06's shift. Tauc's line is fitted where α is 30,000 to 200,000 per cm, and no gap is given where it ends well below the cells' lowest transitions. The index is at 633 nm, from our DFT code's ε∞, with that spectrum's dispersion.", "check_against_measurements": {"summary": "Against measurements on dense films and bulk glasses of oxides and oxynitrides, this method's mean error, and its root-mean-square error in a change, were: density 1% low and 5% (45 cases); Young's modulus 18% low and 21% (29 cases); index 1% high and 3% (34 cases); dielectric constant κ 3% low and 37% (76 cases); Tauc gap 13% low and 23% (31 cases, and 1 with no value). Over amorphous materials of all sorts, they were 1% high and 2% for 50 bond lengths, and 1% high and 13% for 53 coordination numbers. No formation energy or thermal conductivity was compared. Those cases had ε∞ from VASP's finite field at one k-point, so the index and κ with our DFT code's ε∞ haven't been compared with measurements.", "properties": {"density": {"bar": "met", "least_change_taken_as_resolved": "12%"}, "Young's modulus": {"bar": "missed, with an error in a change of 21% (23% among films), against a bar of 11% and 64% for predicting no change", "least_change_taken_as_resolved": "26%"}, "refractive index": {"bar": "missed, with an error in a change of 4.1% among films, against a bar of 3.5% and 19% for predicting no change", "least_change_taken_as_resolved": "7%"}, "dielectric constant κ": {"bar": "missed, with an error in a change of 37% (45% among films), against a bar of 15% and 90% for predicting no change", "least_change_taken_as_resolved": "57%"}, "mean bond length": {"bar": "missed, with an error in a change of 2.7% among films, against a bar of 2% and 22% for predicting no change", "least_change_taken_as_resolved": "4%"}, "mean coordination number": {"bar": "missed, with an error in a change of 13% (15% among films), against a bar of 10% and 69% for predicting no change", "least_change_taken_as_resolved": "17%"}}}, "atoms_in_the_cell": {"Hf": 9, "In": 20, "O": 63, "Sn": 5, "Zn": 5}, "density_g_per_cm3": 7.225, "youngs_modulus_gpa": 107.841, "mean_coordination": 5.667, "mean_bond_length_angstrom": 2.114, "formation_energy_ev_per_atom": -2.233, "static_dielectric_constant": 17.218, "refractive_index": 2.111, "bulk_modulus_gpa": 108.396, "shear_modulus_gpa": 40.415, "electronic_dielectric_constant": 4.271, "hse06_gap_between_levels_at_gamma_ev": 2.78, "failures": [], "structure_from_the_learned_potential": {"cubic_cell_side_angstrom": 11.035, "positions_angstrom": {"Hf": [[0.627, 3.619, 9.223], [5.756, 6.577, 1.559], [4.663, 4.71, 10.257], [9.142, 2.548, 10.463], [0.222, 8.924, 8.319], [9.72, 3.555, 5.157], [7.488, 0.561, 4.981], [3.463, 0.216, 4.897], [4.514, 9.439, 2.455]], "In": [[0.787, 1.151, 1.029], [10.606, 0.504, 4.034], [5.821, 6.3, 7.576], [5.847, 8.645, 4.993], [7.186, 0.138, 1.694], [2.801, 0.521, 8.958], [3.792, 6.347, 4.909], [8.498, 8.684, 6.757], [3.957, 1.559, 1.4], [2.313, 9.021, 11.014], [0.781, 6.307, 6.065], [8.649, 8.807, 2.925], [3.685, 3.327, 7.242], [5.682, 0.337, 7.411], [9.443, 6.089, 8.507], [5.576, 3.424, 4.345], [9.583, 9.75, 10.597], [7.219, 3.374, 7.351], [1.868, 3.545, 3.793], [10.432, 4.261, 2.006]], "O": [[8.18, 9.465, 0.977], [0.246, 3.061, 0.108], [5.477, 2.903, 6.302], [6.448, 5.174, 0.177], [10.079, 7.818, 9.575], [7.677, 7.095, 7.921], [8.615, 0.12, 3.291], [0.641, 9.769, 10.127], [5.209, 10.853, 0.984], [6.384, 4.787, 2.859], [4.407, 6.589, 9.225], [1.418, 10.558, 4.792], [2.535, 0.523, 0.006], [7.576, 2.728, 9.256], [0.656, 10.835, 7.591], [7.908, 2.542, 4.709], [9.903, 0.754, 0.104], [3.601, 10.736, 6.977], [6.45, 9.792, 3.268], [1.932, 7.343, 4.675], [7.863, 7.846, 4.858], [6.369, 10.769, 9.296], [8.725, 3.745, 1.114], [2.688, 2.102, 5.383], [5.575, 4.415, 8.413], [6.249, 5.472, 5.474], [7.647, 7.012, 2.329], [3.059, 5.377, 6.881], [4.694, 7.65, 6.46], [5.154, 8.293, 0.772], [9.816, 4.452, 9.678], [10.539, 1.774, 5.892], [9.299, 9.981, 8.409], [3.917, 9.309, 4.464], [9.293, 10.539, 5.692], [10.34, 7.587, 6.895], [5.028, 2.895, 0.119], [10.301, 2.099, 8.706], [5.035, 7.292, 3.366], [0.373, 10.554, 2.335], [7.761, 1.26, 6.992], [1.908, 2.368, 8.1], [2.581, 8.629, 2.01], [3.581, 9.548, 9.429], [5.797, 2.167, 2.638], [2.649, 4.388, 9.686], [10.477, 8.193, 3.573], [5.469, 0.65, 5.129], [4.52, 1.737, 8.58], [9.277, 5.011, 3.801], [8.916, 4.47, 6.778], [6.801, 9.879, 6.351], [10.762, 2.608, 3.397], [2.198, 2.395, 2.089], [3.725, 4.441, 4.142], [3.577, 0.157, 2.912], [0.555, 4.419, 5.305], [4.05, 5.584, 0.988], [1.867, 7.006, 10.562], [1.129, 5.175, 2.415], [0.633, 5.437, 8.143], [7.412, 1.723, 0.459], [1.895, 7.902, 7.708]], "Sn": [[6.739, 3.454, 1.34], [1.237, 8.958, 3.518], [2.462, 6.246, 8.756], [9.707, 0.653, 7.42], [7.597, 5.985, 4.073]], "Zn": [[5.379, 9.619, 10.383], [6.097, 1.589, 9.911], [1.312, 1.347, 6.518], [3.582, 8.876, 7.51], [2.181, 5.908, 1.08]]}}, "structure_relaxed_by_dft": {"cubic_cell_side_angstrom": 11.025, "positions_angstrom": {"Hf": [[0.626, 3.624, 9.222], [5.767, 6.565, 1.554], [4.641, 4.699, 10.261], [9.124, 2.544, 10.452], [0.226, 8.926, 8.305], [9.71, 3.556, 5.154], [7.483, 0.553, 4.965], [3.452, 0.216, 4.887], [4.521, 9.419, 2.446]], "In": [[0.785, 1.141, 1.017], [10.605, 0.502, 4.017], [5.809, 6.299, 7.585], [5.846, 8.635, 4.996], [7.183, 0.142, 1.688], [2.766, 0.512, 8.931], [3.791, 6.333, 4.912], [8.484, 8.686, 6.756], [3.949, 1.541, 1.388], [2.325, 9.027, 11.001], [0.765, 6.304, 6.055], [8.641, 8.793, 2.929], [3.685, 3.332, 7.252], [5.669, 0.362, 7.391], [9.433, 6.088, 8.508], [5.582, 3.39, 4.351], [9.569, 9.727, 10.585], [7.208, 3.384, 7.35], [1.876, 3.543, 3.779], [10.422, 4.263, 2.002]], "O": [[8.171, 9.454, 0.982], [0.234, 3.047, 0.109], [5.468, 2.881, 6.314], [6.446, 5.166, 0.172], [10.062, 7.819, 9.57], [7.665, 7.096, 7.925], [8.616, 0.133, 3.284], [0.642, 9.759, 10.115], [5.207, 10.835, 0.972], [6.375, 4.772, 2.864], [4.404, 6.59, 9.232], [1.413, 10.541, 4.792], [2.53, 0.507, 11.022], [7.553, 2.725, 9.248], [0.669, 10.838, 7.594], [7.888, 2.555, 4.704], [9.889, 0.742, 0.097], [3.591, 10.734, 6.957], [6.452, 9.792, 3.276], [1.931, 7.331, 4.671], [7.858, 7.829, 4.861], [6.379, 10.751, 9.259], [8.712, 3.731, 1.123], [2.689, 2.1, 5.361], [5.546, 4.411, 8.413], [6.252, 5.446, 5.49], [7.651, 6.999, 2.328], [3.07, 5.377, 6.886], [4.695, 7.64, 6.455], [5.165, 8.283, 0.767], [9.801, 4.457, 9.69], [10.524, 1.777, 5.884], [9.296, 9.976, 8.396], [3.916, 9.294, 4.457], [9.284, 10.525, 5.677], [10.324, 7.591, 6.889], [5.012, 2.889, 0.123], [10.28, 2.108, 8.699], [5.044, 7.28, 3.365], [0.396, 10.532, 2.322], [7.757, 1.266, 6.974], [1.898, 2.381, 8.089], [2.593, 8.594, 2.008], [3.585, 9.546, 9.404], [5.799, 2.148, 2.633], [2.632, 4.386, 9.696], [10.474, 8.178, 3.564], [5.458, 0.662, 5.099], [4.496, 1.729, 8.592], [9.276, 5.014, 3.801], [8.919, 4.473, 6.779], [6.792, 9.888, 6.338], [10.746, 2.61, 3.394], [2.198, 2.391, 2.076], [3.736, 4.427, 4.15], [3.568, 0.141, 2.897], [0.56, 4.409, 5.299], [4.05, 5.589, 0.998], [1.867, 7.017, 10.554], [1.131, 5.17, 2.426], [0.628, 5.436, 8.136], [7.405, 1.726, 0.452], [1.89, 7.899, 7.696]], "Sn": [[6.726, 3.448, 1.338], [1.248, 8.939, 3.516], [2.458, 6.25, 8.756], [9.694, 0.663, 7.414], [7.584, 5.973, 4.073]], "Zn": [[5.386, 9.604, 10.355], [6.075, 1.57, 9.908], [1.306, 1.367, 6.5], [3.585, 8.87, 7.491], [2.177, 5.938, 1.1]]}}, "run_times": ["r²SCAN response to a field in our DFT code, 4 runs (96 to 102 atoms): 33 to 39 s each on one H100."]}